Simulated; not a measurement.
{"formula": "FeRhSn4", "space_group": "I422", "property": "electric field gradients and quadrupole couplings", "method": {"name": "r²SCAN", "program": "dft", "known_error": "In our tests on 74 crystals, none a known magnet or with a U, 83 quadrupole couplings lay typically 10% from the measured ones, but small ones can be far off, and in four salts with nearly degenerate d orbitals Fe's Mössbauer splittings were mostly 1.6 to 3 times too large."}, "notes": ["The gradients are for atoms at rest. Vzz is the tensor's principal value of largest size.", "Spin–orbit coupling is left out, which can move the gradients at and beside Sn. In our tests it moved some heavy elements' by next to nothing, and Bi's in Bi₂Se₃ by over half.", "The remaining notes are on the crystal's structure and ground state.", "r²SCAN puts the magnetic metals Cr, Fe and Co too low in energy beside many of their compounds, so one that has been made can seem unstable, most of all where that element is among its competing phases. r²SCAN puts grey tin, the reference for Sn, about 0.1 eV per atom too far below white tin, the metal (against the real difference in Mehl et al., arXiv:2010.07168). So a metal's formation energy can be about 0.1 eV too high for each Sn atom, as our fit to measured intermetallics also finds, with a wide scatter. That changes its energy above the hull only where elemental Sn is a competing phase.", "r²SCAN can give a metal moments that are too large, or that the real one lacks, and can choose the wrong order."], "caution": "Some of these results are doubtful; see the notes after them.", "structure": {"cell": {"a": 6.582, "c": 5.457}, "sites": [["Fe", "2a", 0, 0, 0], ["Rh", "2b", 0, 0, 0.5], ["Sn", "8j", 0.1607, 0.6607, 0.25]], "relaxed_in": "r²SCAN", "starting_structure": "a calculated one from the Open Quantum Materials Database"}, "values": {"sites": {"Fe": {"Vzz_1e21_V_per_m2": 1.51, "asymmetry": 0.48, "Vzz_axis": "along c (towards a neighbouring Rh)"}, "Rh": {"Vzz_1e21_V_per_m2": -4.31, "asymmetry": 0.47}, "Sn": {"Vzz_1e21_V_per_m2": -10.8, "asymmetry": 0.55}}}, "ground_state": {"method": "r²SCAN", "program": "dft", "energy_above_hull_meV_per_atom": 129, "magnetic_order": "antiferromagnetic", "kind_of_order_is_decided_in_this_method": false}, "notes_on_the_results": {"notes": ["At Fe, a coarser mesh of k-points changes the gradient by 6%.", "By Löwdin's projections, Fe's d orbitals hold 6.78 electrons, and dxy + dx²−y² − (dxz + dyz)/2 − dz² is +0.25, with z along the axis of Vzz. These counts move charge from anions to cations, so they compare only between sites with like neighbours, and to about 0.03 electron. A positive imbalance makes Vzz more positive, but uneven p orbitals, which aren't counted, often outweigh it.", "At Rh and Sn, a coarser mesh of k-points may change the gradient by up to a quarter, or by 0.04 × 10²¹ V/m² where it is small.", "The gradients are those of the magnetic state, whose order, uneven filling of the orbitals or slight distortion can give a site a gradient or an asymmetry that the structure's symmetry forbids. Where it makes a site's atoms differ, the largest is given. Vzz runs from −10.8 to −9.8 at Sn.", "The remaining notes are on the crystal's structure and ground state.", "The magnetic order is undecided, since the lowest states are too close to rank with confidence."]}, "run_times": {"this_property": ["r²SCAN single point with electric field gradients, 2 runs (12 atoms, spin-polarised): 49 s (384 k-points) and 56 s (864 k-points) on 16 vCPUs (AMD EPYC).", "r²SCAN single point (12 atoms, 384 k-points, spin-polarised): 53 s on 16 vCPUs (AMD EPYC).", "Together these used 42 vCPU-minutes."]}}